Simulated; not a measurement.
{"formula": "LiY2TaO6", "space_group": "R3", "property": "Bader charges", "method": {"name": "r²SCAN, with Bader's analysis of the density", "program": "our DFT code", "known_error": "In our tests on over 100 crystals, our DFT code's and VASP's mean charges of an element differed by 0.01 e in the median, and by about 0.3 e at most, in perchlorates, where our DFT code's match a calculation with all the electrons."}, "notes": ["Sites are numbered by element in the order of the structure's list, and are given only where an element's atoms differ by 0.05 e or more.", "A Bader charge is not an oxidation state: in a salt it's usually smaller, and in an alloy it also counts how the atoms share the space.", "Our own script averages the atoms' charges, and gives any maximum of the density on a bond between two like atoms of a non-metal or metalloid to those atoms.", "The values leave out spin–orbit coupling.", "The remaining notes are on the crystal's structure and ground state.", "In a wide-gap oxide of Ti, V, Nb, Ta, Mo or W, the gap in r²SCAN is typically 0 to 15% below the measured edge of absorption, by our tests."], "structure": {"cell": {"a": 5.524, "c": 14.63}, "sites": [["Li", "3a", 0, 0, 0], ["Y", "3a", 0, 0, 0.2384], ["Y", "3a", 0, 0, 0.7388], ["Ta", "3a", 0, 0, 0.5287], ["O", "9b", 0.0202, 0.7296, 0.622], ["O", "9b", 0.0474, 0.3405, 0.1325]], "relaxed_in": "r²SCAN", "starting_structure": "a calculated one from the Alexandria database"}, "values": {"mean_charges_e": {"Li": 0.91, "Y": 2.25, "Ta": 2.95, "O": -1.39}, "charges_of_unlike_sites_e": {"O1": -1.42, "O2": -1.37}, "mean_basin_volumes_Å3": {"Li": 3.5, "Y": 12.8, "Ta": 9.1, "O": 15.1}}, "ground_state": {"method": "r²SCAN", "program": "our DFT code", "energy_above_hull_meV_per_atom": 66, "magnetic_order": "none"}, "run_times": {"this_property": ["Our DFT code, r²SCAN single point with Bader charges (10 atoms, 7×7×7 k-mesh): 40 s on 4 vCPUs (Intel Xeon)."]}}